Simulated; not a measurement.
{"formula": "Bi2TiO5", "space_group": "Cmcm", "property": "band gap under pressure", "method": {"name": "r²SCAN, from cells of slightly less and more volume with the shape and atoms relaxed, at 0 K", "program": "dft", "known_error": "In our tests of r²SCAN on nine mostly stiff crystals without moments, the gap's dE/d ln V was on average 1.0 eV from the measured one and its dE/dP 7 meV per GPa, though a soft crystal's error per GPa can be many times that."}, "notes": ["The slopes leave out spin–orbit coupling, which can change them.", "The remaining notes are on the crystal's structure and ground state.", "With spin–orbit coupling a gap in r²SCAN is usually too narrow, so it needn't be nearer the real one than the gap without."], "caution": "Some of these results are doubtful; see the notes after them.", "values": {"gap_slope_with_pressure_meV_per_GPa": -106, "gap_slope_with_log_volume_eV": 7.36, "least_direct_gap_slope_with_log_volume_eV": 6.61, "hydrostatic_bulk_modulus_GPa": 69.2}, "structure": {"cell": {"a": 3.958, "b": 12.531, "c": 10.222}, "sites": [["Bi", "8f", 0, 0.1437, 0.0745], ["Ti", "4c", 0, 0.8385, 0.25], ["O", "4c", 0, 0.2961, 0.25], ["O", "8f", 0, 0.0654, 0.6165], ["O", "8f", 0, 0.2749, 0.5816]], "relaxed_in": "r²SCAN", "starting_structure": "a calculated one from the Materials Project"}, "ground_state": {"method": "r²SCAN", "program": "dft", "energy_above_hull_meV_per_atom": 114, "band_gap_eV": 2.09, "band_gap_with_spin_orbit_eV": 1.96, "magnetic_order": "none"}, "notes_on_the_results": {"notes": ["With 2% less and more volume (steps of 0.02 in ln V), and the shape and atoms relaxed, the pressure changes by +1.52 and −1.25 GPa, which is a bulk modulus of 69.2 GPa. Each 1% of volume changes a by 0.27%, b by 0.41% and c by 0.33%.", "The r²SCAN gap changes by −149 meV when squeezed and by +145 meV when stretched, so dE/d ln V is 7.36 eV and dE/dP is −106.4 meV per GPa.", "The least direct gap changes by −134 meV when squeezed and by +131 meV when stretched, so its dE/d ln V is 6.61 eV and its dE/dP is −95.6 meV per GPa.", "Its elastic constants didn't settle whether the structure is mechanically stable, and these results are for it with its symmetry kept.", "The remaining notes are on the crystal's structure and ground state.", "Another structure of this formula, one from the Materials Project in space group Cmc2_1, lies 101 meV per atom below the crystal.", "Without spin–orbit coupling, a wide gap in r²SCAN of an oxide of Bi is typically within about 10% of the measured edge of absorption."]}, "run_times": {"this_property": ["r²SCAN relaxation in a fixed cell, 8 runs (16 atoms, 180 k-points): from 11 s (1 step) to 29 s (7 steps) on 16 vCPUs (AMD EPYC), summing to 2.6 min.", "r²SCAN single point with band energies, 3 runs (16 atoms, 48 k-points, bands at 32 k-points): 15 to 17 s each on 4 vCPUs (AMD EPYC), summing to 49 s.", "Together these used 45 vCPU-minutes."]}}